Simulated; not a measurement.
{"formula": "Co2FeGe", "space_group": "Fm-3m", "property": "vacancy", "of": {"defect": "Fe vacancy", "charge": 0}, "method": {"name": "r²SCAN supercell, relaxed in a fixed cell", "program": "dft", "known_error": "In 25 pure metals the vacancy's energy was 0.3 eV from the measured one on average and up to 1.1 eV off; no alloy or metallic compound was checked, and of magnetic compounds only two oxides, whose O vacancies were 0.3 and 0.9 eV too high."}, "notes": ["It is in a ferromagnetic supercell of 64 atoms that repeats every 9.9 Å.", "In the compound the chemical potential of Fe is at most its element's, and wherever it is lower, the vacancy costs less by as much.", "The remaining notes are on the crystal's structure and ground state.", "r²SCAN can give a metal moments that are too large, or that the real one lacks, and can choose the wrong order."], "values": {"formation_energy_with_its_atom_put_in_its_element_eV": 1.17, "the_same_with_no_atom_moved_eV": 1.46, "element_as": "ferromagnetic bcc Fe (space group Im-3m)", "change_of_net_moment_muB": -8.0}, "structure": {"cell": {"a": 5.703}, "sites": [["Co", "8c", 0.25, 0.25, 0.25], ["Fe", "4a", 0, 0, 0], ["Ge", "4b", 0.5, 0.5, 0.5]], "relaxed_in": "r²SCAN", "starting_structure": "a calculated one from the Materials Project"}, "ground_state": {"method": "r²SCAN", "program": "dft", "energy_above_hull_meV_per_atom": 0, "magnetic_order": "ferromagnetic"}, "notes_on_the_results": {"notes": ["Relaxing moves the nearest atoms: 8 Co by 0.05 Å outwards on average; 6 Ge by 0.08 Å inwards on average.", "A learned potential (PET-OMat) gave DFT its first guess. It also pushed the atoms around this vacancy to look for other minima, and the lowest that it reached in that way led DFT to a higher form. Also relaxed: the same site from a pushed guess, 0.30 eV higher (its largest move is Co's 2.28 Å and its shortest new contact is Co–Co at 2.53 Å)."]}, "run_times": {"this_property": ["The learned potential PET-OMat, relaxations of a supercell with a vacancy (63 atoms, 1 defect position): 31 s on 16 vCPUs (AMD EPYC).", "r²SCAN relaxation in a fixed cell, 3 runs (3×3×3 k-mesh, spin-polarised): from 38 s to 1.9 min (both of those: 63 atoms, 4 steps) on 16 vCPUs (AMD EPYC), summing to 3.3 min.", "r²SCAN single point, 2 runs (4 atoms, spin-polarised): 6 s (432 k-points) and 11 s (3,456 k-points) on 4 vCPUs (AMD EPYC).", "r²SCAN single point, 2 runs (63 atoms, spin-polarised): 30 s (3×3×3 k-mesh) and 97 s (6×6×6 k-mesh) on 16 vCPUs (AMD EPYC).", "Together these used 96 vCPU-minutes.", "Its runs, timed or not, include those on the perfect crystal, but not any shared ones behind its element's energy."]}}